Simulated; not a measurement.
{"formula": "MnSb4Se7", "space_group": "C2/m", "property": "lattice thermal conductivity", "of": {"temperature_K": 300}, "method": {"name": "harmonic phonons by finite displacements in r²SCAN+rVV10", "program": "Our DFT code for the forces and phonopy 4.13 for the interpolation, with our own scripts for the force constants and sums", "known_error": "In our tests of r²SCAN, 11 of 136 crystals with a measured structure had an imaginary mode, and in 7 crystals whose lowest mode was at 20i to 73i cm⁻¹, VASP's lay within 9 cm⁻¹ of it."}, "notes": ["The values leave out spin–orbit coupling.", "The remaining notes are on the crystal's structure and ground state.", "A non-collinear magnetic order, of which none was calculated, may be lower.", "Without a U, the gap in r²SCAN+rVV10 of a compound with moments on an open d shell can be several times too narrow.", "With spin–orbit coupling a gap in r²SCAN+rVV10 is usually too narrow, so it needn't be nearer the real one than the gap without.", "r²SCAN+rVV10 can choose the wrong magnetic order, or give one to a crystal that really has none."], "caution": "Some of these results are doubtful; see the notes after them.", "structure": {"cell": {"a": 13.26, "b": 4.017, "c": 12.392, "beta": 105.37}, "sites": [["Mn", "2a", 0, 0, 0], ["Sb", "4i", 0.1244, 0, 0.4365], ["Sb", "4i", 0.3277, 0, 0.1554], ["Se", "2d", 0, 0.5, 0.5], ["Se", "4i", 0.0261, 0, 0.8007], ["Se", "4i", 0.2599, 0, 0.6414], ["Se", "4i", 0.3504, 0, 0.9508]], "relaxed_in": "r²SCAN+rVV10", "starting_structure": "a calculated one, made by putting other elements into a structure from the Materials Project or the Crystallography Open Database and relaxing it with the learned potential PET-OMat"}, "values": {"conductivity_W_per_m_K": null}, "ground_state": {"method": "r²SCAN+rVV10", "program": "our DFT code", "energy_above_hull_meV_per_atom": 14, "magnetic_order": "antiferromagnetic"}, "notes_on_the_results": {"notes": ["No conductivity was calculated, since the Boltzmann equation needs every phonon to be real.", "There are imaginary modes at 6 of the 6 wavevectors that were calculated. The lowest calculated mode is 37i cm⁻¹ at Γ. It has 55% of its kinetic energy on Se and 45% on Sb, and moves the atoms mostly along b. Se moves furthest. So the crystal would distort at 0 K, unless zero-point motion prevents it. Heat can make such a structure stable, which harmonic phonons can't show.", "The remaining notes are on the crystal's structure and ground state.", "The ground state's band edges weren't searched for again with spin–orbit coupling, so its gap with that may be too wide."]}, "run_times": {"this_property": ["Our DFT code, r²SCAN+rVV10 single point, 109 runs (spin-polarised): from 44 s (24 atoms, 100 k-points) to 4.6 min (48 atoms, 50 k-points) on 16 vCPUs (AMD EPYC), summing to 4.0 h.", "Our DFT code, PBEsol+U single point, 6 runs (24 atoms, spin-polarised): from 12 s (10 k-points, light settings) to 1.9 min (60 k-points) on 4 vCPUs, summing to 3.9 min.", "Our DFT code, PBEsol+U search for the lowest filling of the orbitals, 2 runs (24 atoms, 10 k-points, spin-polarised, light settings): 29 to 39 s each on 4 vCPUs (AMD EPYC 9R45).", "Our DFT code, PBEsol+U relaxation (24 atoms, 40 k-points, spin-polarised, 9 steps): 2.2 min on 4 vCPUs (Intel Xeon 6975P-C).", "Our DFT code, PBEsol+U single point with band energies, 4 runs (24 atoms, 60 k-points, spin-polarised): from 1.8 min (bands at 15 k-points) to 2.6 min (bands at 41 k-points) on 4 vCPUs (Intel Xeon), summing to 9.0 min.", "Our DFT code, PBEsol+U DFPT permittivity and Born charges with their ground state (24 atoms, 60 k-points, further k-points of its own for the field's response, spin-polarised): 13 min on 16 vCPUs (AMD EPYC).", "phonopy, phonon spectrum and thermal properties from given force constants (12 atoms): 4 s on 4 vCPUs (AMD EPYC).", "phonopy, phonon density of states from given force constants (12 atoms): 3 s on 4 vCPUs (AMD EPYC).", "Together these used 68 vCPU-hours."]}}